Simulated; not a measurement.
{"formula": "CaMgAg", "space_group": "Pnma", "property": "phonon spectrum", "method": {"name": "harmonic phonons by finite displacements in r²SCAN", "program": "The DFT code for the forces and phonopy 4.13 for the interpolation, with our own scripts for the force constants and sums", "known_error": "In our tests on crystals that r²SCAN makes metals without moments, the entropy at 298 K was typically 2% from the measured one and at worst 13% too low (13 crystals), the highest optical frequency at Γ, without any longitudinal shift, typically 4% and at worst 14% (14), and the zone's boundary wasn't tested."}, "notes": ["The force constants are from frozen waves at 9 distinct wavevectors, on a superlattice that is at least 17 Å across.", "The electrons are smeared by 0.15 eV, which weakens any anomaly that comes from the Fermi surface.", "The sums over the modes are given whether or not the crystal survives to each temperature, and leave out anharmonicity, thermal expansion and the electrons' part.", "The k-points can move a metal's low modes far: in our tests a denser mesh raised one by half in one metal, and made a large imaginary one real in another.", "An instability that the Fermi surface causes between the calculated wavevectors could be missed, as could a weak one to a uniform strain.", "The Debye temperature is that of a Debye spectrum with the same mean frequency, and can lie far from the usual one, which rests on the sound waves.", "The dispersion's lines are in the reciprocal axes of the conventional cell, and run from Γ up to the wave that doubles the primitive cell. A point with * is interpolated, which is least sure for the lowest branches, and can make a real mode imaginary.", "Wavevectors q are in the reciprocal axes of the conventional cell."], "values": {"has_imaginary_modes": false, "highest_frequency_cm-1": 224, "optical_frequencies_at_gamma_cm-1": [64, 67, 70, 79, 80, 80, 83, 85, 91, 109, 120, 128, 131, 135, 136, 140, 142, 146, 154, 156, 163, 178, 183, 183, 193, 197, 200, 207, 208, 212, 218, 219, 224], "frequencies_at_zone_boundary_cm-1": {"q = (0, 0, 1/2)": [39, 39, 50, 50, 65, 65, 74, 74, 83, 83, 84, 84, 126, 126, 130, 130, 135, 135, 135, 135, 149, 149, 153, 153, 183, 183, 186, 186, 201, 201, 212, 212, 217, 217, 218, 218], "q = (1/2, 0, 0)": [42, 42, 56, 56, 68, 68, 75, 75, 81, 81, 89, 89, 116, 116, 126, 126, 135, 135, 137, 137, 144, 144, 161, 161, 181, 181, 188, 188, 200, 200, 209, 209, 218, 218, 219, 219], "q = (1/2, 0, 1/2)": [54, 54, 61, 61, 67, 67, 70, 70, 79, 79, 84, 84, 122, 122, 126, 126, 135, 135, 143, 143, 144, 144, 151, 151, 178, 178, 190, 190, 196, 196, 213, 213, 218, 218, 218, 218], "q = (1/2, 1/2, 1/2)": [64, 64, 64, 64, 74, 74, 74, 74, 85, 85, 85, 85, 115, 115, 115, 115, 135, 135, 135, 135, 150, 150, 150, 150, 181, 181, 181, 181, 204, 204, 204, 204, 217, 217, 217, 217], "q = (0, 1/2, 1/2)": [66, 66, 72, 72, 74, 74, 74, 74, 82, 82, 91, 91, 108, 108, 127, 127, 129, 129, 129, 129, 148, 148, 161, 161, 174, 174, 181, 181, 202, 202, 207, 207, 215, 215, 221, 221], "q = (0, 1/2, 0)": [66, 66, 70, 70, 74, 74, 76, 76, 78, 78, 87, 87, 120, 120, 128, 128, 131, 131, 134, 134, 143, 143, 149, 149, 172, 172, 184, 184, 203, 203, 209, 209, 218, 218, 220, 220], "q = (1/2, 1/2, 0)": [67, 67, 67, 67, 71, 71, 71, 71, 84, 84, 84, 84, 119, 119, 119, 119, 136, 136, 136, 136, 147, 147, 147, 147, 178, 178, 178, 178, 206, 206, 206, 206, 219, 219, 219, 219]}, "dispersion_cm-1": {"(ζ, 0, 0)": {"ζ = 0": [0, 0, 0, 64, 67, 71, 79, 80, 80, 83, 85, 91, 109, 120, 128, 131, 135, 136, 140, 142, 146, 154, 156, 163, 178, 183, 183, 193, 197, 199, 207, 208, 212, 218, 219, 224], "ζ = 1/4*": [22, 30, 42, 58, 67, 72, 73, 80, 80, 85, 86, 89, 111, 119, 125, 133, 135, 135, 135, 141, 145, 151, 156, 165, 179, 182, 183, 192, 197, 201, 208, 209, 214, 217, 219, 223], "ζ = 1/2": [42, 42, 56, 56, 68, 68, 75, 75, 81, 81, 89, 89, 116, 116, 126, 126, 135, 135, 137, 137, 144, 144, 161, 161, 181, 181, 188, 188, 200, 200, 209, 209, 218, 218, 219, 219]}, "(0, ζ, 0)": {"ζ = 0": [0, 0, 0, 64, 67, 71, 79, 80, 80, 83, 85, 91, 109, 120, 128, 131, 135, 136, 140, 142, 146, 154, 156, 163, 178, 183, 183, 193, 197, 199, 207, 208, 212, 218, 219, 224], "ζ = 1/4*": [46, 48, 62, 67, 69, 73, 74, 77, 77, 81, 83, 89, 115, 125, 128, 130, 131, 134, 134, 134, 139, 153, 155, 156, 174, 177, 186, 188, 197, 207, 207, 209, 213, 218, 219, 222], "ζ = 1/2": [66, 66, 70, 70, 74, 74, 76, 76, 78, 78, 87, 87, 120, 120, 128, 128, 131, 131, 134, 134, 143, 143, 149, 149, 172, 172, 184, 184, 203, 203, 209, 209, 218, 218, 220, 220]}, "(0, 0, ζ)": {"ζ = 0": [0, 0, 0, 64, 67, 71, 79, 80, 80, 83, 85, 91, 109, 120, 128, 131, 135, 136, 140, 142, 146, 154, 156, 163, 178, 183, 183, 193, 197, 199, 207, 208, 212, 218, 219, 224], "ζ = 1/4*": [20, 26, 36, 56, 67, 69, 78, 80, 81, 81, 83, 88, 117, 121, 129, 130, 135, 135, 142, 143, 143, 154, 154, 155, 180, 183, 184, 191, 199, 200, 209, 211, 214, 217, 218, 222], "ζ = 1/2": [39, 39, 50, 50, 65, 65, 74, 74, 83, 83, 84, 84, 126, 126, 130, 130, 135, 135, 135, 135, 149, 149, 153, 153, 183, 183, 186, 186, 201, 201, 212, 212, 217, 217, 218, 218]}}, "density_of_states": {"bin_width_cm-1": 20, "percent_of_modes": [0, 1, 5, 17, 10, 4, 18, 12, 5, 8, 18, 3]}, "mean_frequency_cm-1": 136, "mean_frequency_by_element_cm-1": {"Ca": 142, "Mg": 186, "Ag": 80}, "debye_temperature_of_the_mean_frequency_K": 261, "widest_gap_cm-1": 17, "branch_groups": [{"branches": 12, "range_cm-1": [0, 91], "kinetic_energy_percent": {"Ag": 88}}, {"branches": 24, "range_cm-1": [108, 224], "kinetic_energy_percent": {"Mg": 48, "Ca": 46}}], "zero_point_energy_meV_per_atom": 25.3, "vibrational_free_energy_meV_per_atom": {"50 K": 24, "100 K": 19, "200 K": -4, "298 K": -39, "600 K": -188, "1000 K": -447}, "vibrational_entropy_J_per_K_mol_atoms": {"50 K": 5.0, "100 K": 14.7, "200 K": 29.1, "298 K": 38.4, "600 K": 55.5, "1000 K": 68.2}, "isochoric_heat_capacity_J_per_K_mol_atoms": {"50 K": 9.5, "100 K": 18.0, "200 K": 22.8, "298 K": 23.9, "600 K": 24.7, "1000 K": 24.9}, "isochoric_specific_heat_at_298_K_J_per_g_K": 0.417, "mean_on_site_force_constant_N_per_m": {"Ca": 50, "Mg": 52, "Ag": 46}, "rms_displacement_along_one_axis_at_298_K_Å": {"Ca": 0.119, "Mg": 0.12, "Ag": 0.122}, "rms_displacement_along_one_axis_at_0_K_Å": {"Ca": 0.057, "Mg": 0.064, "Ag": 0.047}, "rms_displacement_by_axis_at_298_K_Å": {"Ca": {"a": 0.117, "b": 0.12, "c": 0.118}, "Mg": {"a": 0.122, "b": 0.122, "c": 0.117}, "Ag": {"a": 0.122, "b": 0.118, "c": 0.125}}}, "structure": {"cell": {"a": 7.528, "b": 4.453, "c": 8.883}, "sites": [["Ca", "4c", 0.0358, 0.25, 0.1762], ["Mg", "4c", 0.1374, 0.25, 0.5593], ["Ag", "4c", 0.2651, 0.25, 0.8714]], "relaxed_in": "r²SCAN", "starting_structure": "a calculated one from the Materials Cloud three-dimensional crystals database, as copied in the data set Massive Atomic Diversity"}, "ground_state": {"method": "r²SCAN", "program": "dft", "energy_above_hull_meV_per_atom": 0, "magnetic_order": "none"}, "notes_on_the_results": {"notes": ["The zone's boundary is listed only where a wave doubles the cell. The softest mode there has 68% of its kinetic energy on Ag, 20% on Ca and 12% on Mg, and moves the atoms mostly along a. Ag moves furthest."]}, "run_times": {"this_property": ["r²SCAN single point, 69 runs: from 16 s (12 atoms, 432 k-points) to 5.9 min (48 atoms, 108 k-points) on 16 vCPUs, summing to 2.6 h.", "phonopy, phonon spectrum and thermal properties from given force constants (12 atoms): 3 s on 4 vCPUs (Intel Xeon).", "phonopy, phonon density of states from given force constants (12 atoms): 2 s on 4 vCPUs (Intel Xeon).", "phonopy, phonon dispersion from given force constants (12 atoms): 2 s on 4 vCPUs (Intel Xeon).", "Together these used 42 vCPU-hours."]}}